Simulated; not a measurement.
{"material": "amorphous SiO₂/largely crystalline HfO₂ with an oxide layer of 50% B and 50% Ra", "family": "dipole layers between amorphous silica and largely crystalline hafnia", "design": {"dopant": "Ra", "codopant": "B", "share": 50}, "added_cations_1e14_per_cm2": {"B": 3.63, "Ra": 3.63}, "method": "Learned potentials made this structure. NEP89 quenched the two films, and PET-MAD relaxed them, and then, with every mass set to 25 u, melted the middle of the stack at 5000 K, held it at 3200 K for 4.5 ps, cooled it to 1400 K in 9 ps and then to 100 K, and relaxed it. r²SCAN at 500 eV (PAW, Γ point, dipole correction) then relaxed it for up to 12 steps, towards 0.12 eV/Å. Atoms tagged 0 stayed where the potentials put them, and those tagged 2 moved as one body. The undoped stacks' and crystalline oxides' values were calculated beforehand in the DFT code, with the same PAW files. A threshold shift is the vacuum step of a blank, which is the same stack with a layer of HfO₂, less this stack's.", "check_against_measurements": "This method missed its check: for six elements, differences between mean shifts were 0.32 V off, where 0.25 was allowed and predicting no change gives 0.44. That supports a large change's direction, and not its size. The other quantities are unchecked. No measured shift was compared for B. No measured shift was compared for Ra.", "limits": "There is no silicon channel, gate metal or fixed charge, and the layer was put at the interface by hand. The potentials have no explicit long-range electrostatics. PET-MAD's energies favour large dipoles more than r²SCAN's do, so it probably exaggerates differences between layers. The slab's free faces can set its gap. The melt's height is fixed by an assumed volume for each oxide, which the added thickness mostly repeats.", "note": "This is one small glass. Its step scatters from glass to glass by 0.6 to 1.2 V, depending on the layer, so only the mean of many is a prediction. A state's shares are as the DFT code divides it among the atoms, and another division would give other shares.", "zero_of_the_shifts": "The blank only adds HfO₂ to HfO₂, which should shift nothing, yet its vacuum step lies 0.26 ± 0.05 V from that of the stack with no layer, for an unknown cause. So the zero of these shifts is unsure by about that much, and those from the blank were mostly more negative than the measured ones.", "threshold_shift_of_all_cells_V": {"mean": -0.933, "standard_error": 0.08, "cells": 128, "mean_from_the_stack_with_no_layer": -0.669}, "r2SCAN": {"vacuum_step_hafnia_less_silica_eV": -1.583, "slab_gap_eV": 3.888, "highest_filled_state_shares": {"Si": 0.04, "O": 0.94, "Hf": 0.0, "B": 0.0, "Ra": 0.02}, "lowest_empty_state_shares": {"Si": 0.0, "O": 0.4, "Hf": 0.6, "B": 0.0, "Ra": 0.0}, "threshold_shift_V": -0.111, "largest_force_left_eV_per_angstrom": 0.46, "dopants": {"B": {"effective_coordination_number": 2.92, "oxygen_bond_angstrom": 1.366, "share_of_its_oxygens_on_Si": 0.45, "share_of_its_oxygens_on_Hf": 0.36}, "Ra": {"effective_coordination_number": 5.43, "oxygen_bond_angstrom": 2.79, "share_of_its_oxygens_on_Si": 0.47, "share_of_its_oxygens_on_Hf": 0.63}}, "Si_O_Si_bridges": 39, "oxygens_on_one_Si": 18, "O_O_bonds": 0}, "structure_from_the_learned_potentials": {"cell_angstrom": [10.5, 10.5, 29.0], "elements": "Si O O O O O Si O O O O O Si Si O Si O O O Si O O O Si O Si Si Si O O Si Si O Si Si Si O O O Si Si O Si O O Si O O O O O Si O Si O O O O Si O Si O Si O O O O O O O O O O O O O O O Hf Hf O O O O O Hf Hf Hf Hf O O O O O O O Hf O Hf Hf O Hf O Hf Hf O O O O O Hf O O O O O O Hf O O O Hf O O Hf Hf O Hf O O Hf O Hf Hf O Hf O O O O O O Hf Hf O B O B O Ra B O O B Ra O O O Ra O O Ra", "tags": "110111110011111110000100100001110110001000001000001010101010001011100111111222121221212111212211212222212221112112122112121111122212212211122211111111111111111111", "positions_angstrom": [[9.994, 3.172, 10.949], [9.87, 7.581, 13.686], [5.498, 1.942, 7.576], [4.089, 0.091, 18.169], [4.914, 10.287, 10.502], [3.669, 8.038, 9.656], [2.627, 6.908, 9.171], [1.808, 8.483, 16.788], [8.62, 5.064, 6.476], [3.021, 6.167, 7.782], [2.703, 3.88, 12.162], [5.337, 3.775, 11.625], [4.988, 8.704, 10.287], [3.609, 0.676, 10.975], [4.963, 9.808, 15.835], [4.266, 0.562, 16.553], [5.348, 8.193, 11.797], [2.45, 4.68, 5.573], [6.457, 4.384, 7.805], [3.416, 8.642, 6.037], [3.221, 0.674, 7.216], [8.285, 5.883, 8.997], [1.993, 8.897, 6.833], [6.089, 3.212, 6.754], [5.096, 1.967, 16.476], [8.752, 9.887, 7.098], [2.376, 6.126, 6.267], [6.188, 8.374, 7.588], [5.011, 3.895, 5.75], [3.539, 1.677, 9.661], [10.09, 6.336, 12.721], [4.121, 3.175, 12.562], [9.232, 0.253, 5.799], [8.156, 5.463, 10.535], [7.506, 5.29, 19.317], [0.744, 7.982, 7.36], [3.233, 3.182, 7.569], [9.786, 8.64, 7.271], [1.15, 7.562, 8.902], [7.53, 5.58, 7.592], [8.826, 3.444, 6.377], [0.48, 1.343, 7.416], [0.002, 1.269, 5.856], [3.533, 9.895, 5.007], [2.723, 5.785, 10.317], [3.462, 3.5, 5.969], [7.404, 2.807, 5.906], [4.726, 8.61, 6.97], [8.807, 0.345, 8.417], [3.287, 2.171, 5.062], [6.417, 7.51, 14.091], [3.953, 1.818, 8.118], [0.645, 4.238, 10.609], [2.821, 0.724, 5.61], [1.161, 6.104, 12.362], [9.991, 2.781, 5.45], [4.339, 3.381, 14.125], [9.069, 2.975, 7.919], [5.09, 7.312, 13.165], [6.768, 6.92, 7.17], [9.789, 1.638, 8.476], [0.836, 6.633, 6.429], [1.852, 4.985, 11.385], [7.237, 9.408, 6.924], [4.098, 1.599, 12.242], [10.164, 1.866, 10.03], [10.048, 2.723, 12.523], [3.229, 7.18, 5.356], [1.272, 0.677, 5.095], [8.567, 3.913, 10.759], [9.617, 4.922, 13.474], [6.193, 8.452, 9.222], [4.422, 7.615, 17.916], [8.872, 5.263, 20.252], [6.209, 1.868, 19.472], [10.101, 5.332, 23.944], [2.043, 5.338, 23.983], [7.612, 3.589, 22.175], [4.306, 3.862, 16.024], [0.896, 0.082, 23.564], [8.86, 10.343, 18.274], [10.138, 3.581, 21.987], [2.045, 8.831, 23.983], [8.634, 0.726, 14.6], [4.845, 5.344, 23.925], [10.277, 3.576, 19.712], [3.476, 8.836, 22.449], [2.406, 4.955, 18.488], [2.482, 9.272, 18.619], [3.778, 8.87, 20.252], [4.847, 1.843, 23.927], [1.051, 9.012, 20.075], [10.138, 7.083, 21.987], [4.886, 7.088, 21.967], [9.324, 1.846, 20.305], [3.78, 1.795, 20.394], [8.729, 5.339, 22.471], [1.946, 7.195, 18.703], [8.728, 1.839, 22.471], [0.896, 7.084, 23.566], [7.614, 7.091, 22.176], [6.136, 0.092, 23.559], [4.845, 8.841, 23.923], [10.117, 0.014, 19.821], [0.897, 3.583, 23.566], [2.358, 0.084, 22.165], [4.885, 3.587, 21.971], [2.736, 0.841, 16.125], [1.421, 6.011, 16.812], [3.679, 5.501, 20.165], [6.138, 3.59, 23.558], [4.304, 4.099, 18.143], [6.29, 9.136, 19.565], [7.285, 5.341, 23.988], [1.222, 0.443, 18.532], [2.36, 3.587, 22.169], [10.101, 8.84, 23.943], [7.915, 8.58, 18.435], [6.979, 6.813, 19.055], [2.047, 1.833, 23.983], [1.693, 3.151, 19.071], [6.138, 7.091, 23.556], [9.577, 7.364, 18.254], [2.406, 10.306, 11.498], [5.034, 7.171, 19.754], [5.298, 7.696, 15.999], [0.839, 5.326, 19.826], [3.477, 1.836, 22.451], [7.288, 1.843, 23.993], [7.61, 0.093, 22.177], [4.949, 3.404, 19.877], [7.285, 8.842, 23.989], [3.476, 5.338, 22.451], [5.144, 0.235, 19.93], [2.357, 7.086, 22.164], [8.728, 8.842, 22.47], [9.016, 8.776, 20.359], [6.247, 4.9, 20.228], [2.381, 3.668, 16.577], [4.884, 0.089, 21.97], [10.105, 1.833, 23.94], [10.136, 0.08, 21.984], [0.103, 7.216, 19.936], [1.305, 2.038, 17.182], [4.852, 5.805, 12.622], [9.606, 1.558, 14.939], [7.775, 4.46, 17.993], [5.633, 5.085, 11.758], [9.132, 6.451, 11.4], [1.968, 9.597, 13.978], [1.664, 7.232, 17.295], [9.395, 2.995, 14.758], [3.942, 7.782, 14.197], [9.692, 3.549, 13.559], [7.674, 1.877, 17.19], [6.656, 5.691, 11.087], [5.108, 5.669, 15.947], [7.174, 8.121, 16.64], [9.118, 5.899, 16.096], [0.213, 1.252, 15.652], [10.064, 2.981, 17.797], [7.934, 9.348, 13.03]]}, "structure_after_r2SCAN": {"cell_angstrom": [10.5, 10.5, 29.0], "elements": "Si O O O O O Si O O O O O Si Si O Si O O O Si O O O Si O Si Si Si O O Si Si O Si Si Si O O O Si Si O Si O O Si O O O O O Si O Si O O O O Si O Si O Si O O O O O O O O O O O O O O O Hf Hf O O O O O Hf Hf Hf Hf O O O O O O O Hf O Hf Hf O Hf O Hf Hf O O O O O Hf O O O O O O Hf O O O Hf O O Hf Hf O Hf O O Hf O Hf Hf O Hf O O O O O O Hf Hf O B O B O Ra B O O B Ra O O O Ra O O Ra", "tags": "110111110011111110000100100001110110001000001000001010101010001011100111111222121221212111212211212222212221112112122112121111122212212211122211111111111111111111", "positions_angstrom": [[10.176, 3.19, 10.868], [10.116, 7.499, 13.634], [5.498, 1.942, 7.576], [4.327, 0.233, 18.188], [4.93, 10.324, 10.351], [3.663, 8.091, 9.616], [2.641, 6.932, 9.168], [2.042, 8.66, 16.828], [8.62, 5.064, 6.476], [3.021, 6.167, 7.782], [2.973, 3.793, 11.994], [5.638, 3.844, 11.723], [4.99, 8.736, 10.255], [3.717, 0.743, 10.973], [5.141, 9.881, 15.88], [4.524, 0.688, 16.565], [5.384, 8.268, 11.756], [2.45, 4.68, 5.573], [6.457, 4.384, 7.805], [3.416, 8.642, 6.037], [3.221, 0.674, 7.216], [8.316, 5.911, 8.972], [1.993, 8.897, 6.833], [6.089, 3.212, 6.754], [5.399, 2.064, 16.466], [8.752, 9.887, 7.098], [2.376, 6.126, 6.267], [6.188, 8.374, 7.588], [5.011, 3.895, 5.75], [3.563, 1.746, 9.664], [10.234, 6.226, 12.705], [4.375, 3.173, 12.537], [9.232, 0.253, 5.799], [8.333, 5.504, 10.519], [7.808, 5.398, 19.299], [0.744, 7.982, 7.36], [3.233, 3.182, 7.569], [9.786, 8.64, 7.271], [1.151, 7.565, 8.9], [7.53, 5.58, 7.592], [8.826, 3.444, 6.377], [0.48, 1.343, 7.416], [0.002, 1.269, 5.856], [3.533, 9.895, 5.007], [2.794, 5.857, 10.342], [3.462, 3.5, 5.969], [7.404, 2.807, 5.906], [4.726, 8.61, 6.97], [8.807, 0.345, 8.417], [3.287, 2.171, 5.062], [6.591, 7.659, 14.022], [3.953, 1.818, 8.118], [0.896, 4.118, 10.397], [2.821, 0.724, 5.61], [1.252, 5.758, 12.422], [9.991, 2.781, 5.45], [4.482, 3.39, 14.108], [9.069, 2.975, 7.919], [5.226, 7.43, 13.163], [6.768, 6.92, 7.17], [9.789, 1.638, 8.476], [0.836, 6.633, 6.429], [2.017, 4.86, 11.309], [7.237, 9.408, 6.924], [4.423, 1.613, 12.166], [10.194, 1.826, 10.018], [10.321, 2.864, 12.449], [3.229, 7.18, 5.356], [1.272, 0.677, 5.095], [8.763, 3.954, 10.691], [9.517, 4.908, 13.45], [6.202, 8.429, 9.209], [4.664, 7.674, 17.897], [9.202, 5.376, 20.216], [6.463, 1.971, 19.413], [10.414, 5.446, 23.952], [2.357, 5.452, 23.991], [7.925, 3.704, 22.183], [4.541, 3.941, 15.998], [1.209, 0.197, 23.572], [9.071, 10.435, 18.267], [10.452, 3.696, 21.995], [2.358, 8.946, 23.992], [9.5, 0.46, 14.054], [5.159, 5.458, 23.933], [10.645, 3.709, 19.759], [3.79, 8.951, 22.457], [2.716, 5.121, 18.471], [2.696, 9.453, 18.64], [4.022, 9.019, 20.258], [5.16, 1.958, 23.935], [1.275, 9.145, 20.071], [10.451, 7.198, 21.995], [5.2, 7.203, 21.975], [9.634, 1.975, 20.31], [4.065, 1.908, 20.417], [9.042, 5.454, 22.479], [2.215, 7.35, 18.728], [9.042, 1.954, 22.479], [1.21, 7.199, 23.574], [7.927, 7.206, 22.184], [6.45, 0.206, 23.567], [5.159, 8.955, 23.931], [10.327, 0.129, 19.801], [1.211, 3.698, 23.574], [2.671, 0.198, 22.174], [5.199, 3.701, 21.979], [2.993, 1.022, 16.167], [1.728, 6.183, 16.818], [4.015, 5.609, 20.171], [6.452, 3.705, 23.566], [4.579, 4.223, 18.118], [6.516, 9.249, 19.536], [7.599, 5.456, 23.996], [1.43, 0.611, 18.55], [2.674, 3.701, 22.177], [10.414, 8.954, 23.951], [8.156, 8.655, 18.426], [7.237, 6.929, 19.226], [2.361, 1.947, 23.991], [2.036, 3.289, 19.078], [6.452, 7.206, 23.564], [9.825, 7.46, 18.255], [2.506, 10.446, 11.566], [5.274, 7.367, 19.728], [5.525, 7.794, 15.95], [1.187, 5.463, 19.869], [3.791, 1.951, 22.46], [7.602, 1.957, 24.001], [7.924, 0.207, 22.185], [5.226, 3.525, 19.855], [7.599, 8.957, 23.997], [3.79, 5.453, 22.459], [5.419, 0.379, 19.916], [2.671, 7.201, 22.172], [9.042, 8.957, 22.478], [9.264, 8.879, 20.373], [6.662, 4.808, 20.234], [2.629, 3.833, 16.569], [5.198, 0.204, 21.978], [10.419, 1.948, 23.948], [10.45, 0.194, 21.992], [0.356, 7.321, 19.923], [1.566, 2.211, 17.191], [5.033, 5.894, 12.649], [9.956, 1.501, 14.734], [8.006, 4.705, 17.895], [5.866, 5.172, 11.85], [9.396, 6.461, 11.312], [2.011, 9.75, 14.098], [1.945, 7.398, 17.319], [9.387, 2.855, 14.595], [4.104, 7.882, 14.216], [9.729, 3.546, 13.477], [8.045, 2.114, 17.152], [6.903, 5.79, 11.204], [5.291, 5.75, 15.888], [7.392, 8.118, 16.675], [9.423, 6.029, 16.051], [0.407, 1.469, 15.714], [10.37, 3.244, 17.838], [8.251, 9.207, 12.642]]}, "run_times": ["melt and quench of 2 cells with the learned potential PET-MAD, 64 runs (162 atoms): 3,363 to 5,382 s each on 4 vCPUs (AMD EPYC).", "r²SCAN relaxation, 128 runs (162 atoms): 277 to 1,927 s each on 16 vCPUs (AMD EPYC, Intel Xeon).", "HSE06 single point, 4 runs (162 atoms): 402 to 919 s each on 16 vCPUs (AMD EPYC, Intel Xeon)."]}